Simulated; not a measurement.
{"formula": "Zn2SiO4", "space_group": "Pnma", "property": "core-level binding energy in X-ray photoemission", "of": {"line": "O 1s"}, "method": {"name": "HSE06 without the valence electrons' spin–orbit coupling, with a core electron taken out of one atom in a supercell of 56 atoms, and the valence electrons relaxed (ΔSCF)", "program": "dft", "known_error": "In our tests without moments, this calculation in HSE06 missed 25 measured lines of B to Ti by 0.45 eV on average, mostly on the low side."}, "notes": ["The hole leaves the supercell charged. The DFT code adds 0.76 eV for its periodic images, with the electrons' permittivity of 3.0 that it gives in r²SCAN.", "Counted from the valence band's top, an energy tells as much of that top as of the atom's charge, and a spectrum that is counted from the Fermi level would lie higher.", "The sites of O are numbered as the structure lists them, and a value without a site is the mean over its atoms.", "The energies are the calculation's own, with no measured line to set their scale. In the supercell, the DFT code's search for a lower state of the electrons was off. Satellites, vibrations and surfaces are left out.", "The remaining notes are on the crystal's structure and ground state.", "The measured crystal that matches it was made under high pressure, and may be only metastable at normal pressure.", "A real form can lie above another if it is made at high pressure or temperature. DFT can also misrank two forms, as r²SCAN puts rutile above anatase, and hcp Co above bcc.", "The gap in r²SCAN is typically 20 to 30% too narrow, by our tests."], "caution": "The crystal's structure or ground state is in some doubt; see the notes after the results.", "structure": {"cell": {"a": 10.279, "b": 6.657, "c": 5.064}, "sites": [["Zn", "8d", 0.156, 0.0004, 0.1755], ["Si", "4c", 0.4079, 0.25, 0.1767], ["O", "4c", 0.0606, 0.25, 0.2383], ["O", "4c", 0.3878, 0.25, 0.8567], ["O", "8d", 0.1629, 0.5497, 0.795]], "relaxed_in": "r²SCAN", "starting_structure": "a measured one from the Crystallography Open Database"}, "values": {"binding_energy_from_the_valence_band_top_eV": 527.53, "binding_energy_from_the_valence_band_top_by_site_eV": {"O1": 527.65, "O2": 527.57, "O3": 527.46}, "counted_from": "the valence band's top"}, "ground_state": {"method": "r²SCAN", "program": "dft", "energy_above_hull_meV_per_atom": 14, "magnetic_order": "none"}, "notes_on_the_results": {"notes": ["The same calculation in plain r²SCAN gives a mean of 529.15 eV. Part of that difference is the core's own, and alike in all of the element's crystals.", "The remaining notes are on the crystal's structure and ground state.", "The crystal lies 14 meV per atom above another structure of this formula, a measured one (COD 9007627) in space group R-3."]}, "run_times": {"this_property": ["HSE06 single point (28 atoms, 16 k-points): 22 s on 16 vCPUs (AMD EPYC).", "r²SCAN DFPT permittivity and Born charges with their ground state (28 atoms, 36 k-points, further k-points of its own for the field's response): 27 s on 16 vCPUs (AMD EPYC).", "pydefect, image-charge correction: 2 s on 4 vCPUs (AMD EPYC).", "HSE06 ΔSCF core-level binding energy from a ground state and a spin-polarised core-hole run, 3 runs (56 atoms, 8 k-points): 11 to 24 min each on 16 vCPUs (AMD EPYC), summing to 49 min.", "r²SCAN single point (28 atoms, 16 k-points): 9 s on 4 vCPUs (AMD EPYC).", "r²SCAN ΔSCF core-level binding energy from a ground state and a spin-polarised core-hole run, 3 runs (56 atoms, 8 k-points): 26 to 45 s each on 16 vCPUs (AMD EPYC), summing to 1.8 min.", "Together these used 14 vCPU-hours."]}}